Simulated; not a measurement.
{"material": "amorphous SiO₂/largely crystalline HfO₂ with an oxide layer of 50% Mg and 50% Y", "family": "dipole layers between amorphous silica and largely crystalline hafnia", "design": {"dopant": "Mg", "codopant": "Y", "share": 50}, "added_cations_1e14_per_cm2": {"Mg": 3.63, "Y": 3.63}, "method": "Learned potentials made this structure. NEP89 quenched the two films, and PET-MAD relaxed them, and then, with every mass set to 25 u, melted the middle of the stack at 5000 K, held it at 3200 K for 4.5 ps, cooled it to 1400 K in 9 ps and then to 100 K, and relaxed it. r²SCAN at 500 eV (PAW, Γ point, dipole correction) then relaxed it for up to 12 steps, towards 0.12 eV/Å. Atoms tagged 0 stayed where the potentials put them, and those tagged 2 moved as one body. The undoped stacks' and crystalline oxides' values were calculated beforehand in the DFT code, with the same PAW files. A threshold shift is the vacuum step of a blank, which is the same stack with a layer of HfO₂, less this stack's.", "check_against_measurements": "This method missed its check: for six elements, differences between mean shifts were 0.32 V off, where 0.25 was allowed and predicting no change gives 0.44. That supports a large change's direction, and not its size. The other quantities are unchecked. Measured with Y alone, in other stacks: −0.14 V for 0.1 nm of its oxide, and −0.22 V for 0.7 nm (Zheng et al., IEEE Transactions on Electron Devices, 2022).", "limits": "There is no silicon channel, gate metal or fixed charge, and the layer was put at the interface by hand. The potentials have no explicit long-range electrostatics. PET-MAD's energies favour large dipoles more than r²SCAN's do, so it probably exaggerates differences between layers. The slab's free faces can set its gap. The melt's height is fixed by an assumed volume for each oxide, which the added thickness mostly repeats.", "note": "This is one small glass. Its step scatters from glass to glass by 0.6 to 1.2 V, depending on the layer, so only the mean of many is a prediction. A state's shares are as the DFT code divides it among the atoms, and another division would give other shares.", "zero_of_the_shifts": "The blank only adds HfO₂ to HfO₂, which should shift nothing, yet its vacuum step lies 0.26 ± 0.05 V from that of the stack with no layer, for an unknown cause. So the zero of these shifts is unsure by about that much, and those from the blank were mostly more negative than the measured ones.", "threshold_shift_of_all_cells_V": {"mean": -0.422, "standard_error": 0.072, "cells": 128, "mean_from_the_stack_with_no_layer": -0.158}, "r2SCAN": {"vacuum_step_hafnia_less_silica_eV": -0.97, "slab_gap_eV": 3.671, "highest_filled_state_shares": {"Si": 0.0, "O": 0.95, "Hf": 0.04, "Mg": 0.0, "Y": 0.01}, "lowest_empty_state_shares": {"Si": 0.03, "O": 0.47, "Hf": 0.46, "Mg": 0.02, "Y": 0.02}, "threshold_shift_V": -1.122, "largest_force_left_eV_per_angstrom": 1.021, "dopants": {"Mg": {"effective_coordination_number": 4.19, "oxygen_bond_angstrom": 2.019, "share_of_its_oxygens_on_Si": 0.87, "share_of_its_oxygens_on_Hf": 0.4}, "Y": {"effective_coordination_number": 5.21, "oxygen_bond_angstrom": 2.271, "share_of_its_oxygens_on_Si": 0.48, "share_of_its_oxygens_on_Hf": 0.62}}, "Si_O_Si_bridges": 39, "oxygens_on_one_Si": 18, "O_O_bonds": 0}, "structure_from_the_learned_potentials": {"cell_angstrom": [10.5, 10.5, 29.0], "elements": "Si O Si Si Si O O O O Si O O Si O O O O O Si O O Si O O Si Si O Si O Si O O O O Si O O Si O Si O O O Si Si O Si Si Si O Si O O O Si O O O O O O O O Si O O O O O Si O O O Hf Hf Hf Hf Hf Hf O Hf O Hf O O O O O Hf Hf O O O O Hf O O O Hf O O O O O Hf O O O O Hf Hf Hf Hf O O O O O O O O Hf O Hf O O O Hf O O O O Hf O O O O Hf O Hf O O Hf O O Mg Y O Mg O O Mg O Y O O Mg O O O Y Y", "tags": "111101100011101111100011001001100010010001111001001111000110010000110111121221211111212122211222211112121211212212112211112112211122112222221222111111111111111111", "positions_angstrom": [[3.316, 8.382, 15.854], [0.96, 3.035, 9.689], [3.608, 5.665, 14.503], [2.6, 7.827, 9.595], [8.864, 7.868, 6.529], [3.627, 3.24, 12.43], [2.027, 7.475, 11.02], [5.533, 2.681, 6.866], [7.373, 4.471, 6.226], [2.384, 2.802, 9.082], [8.021, 0.456, 17.35], [9.462, 4.306, 10.537], [3.448, 4.644, 11.764], [10.433, 10.126, 8.757], [9.709, 10.425, 12.045], [8.864, 1.332, 9.996], [6.493, 8.305, 10.136], [3.195, 1.588, 9.88], [7.803, 7.619, 9.6], [9.747, 3.645, 5.578], [7.304, 3.575, 8.671], [9.928, 2.061, 5.958], [3.039, 9.841, 15.203], [7.799, 8.623, 12.856], [4.35, 5.27, 8.986], [6.373, 3.944, 7.377], [4.913, 4.991, 15.28], [0.784, 9.171, 7.745], [3.167, 4.187, 8.867], [9.18, 8.861, 12.001], [1.606, 4.723, 11.565], [6.188, 0.344, 5.848], [8.029, 0.079, 7.693], [1.421, 7.861, 8.431], [0.406, 3.713, 11.01], [2.064, 2.247, 7.619], [4.922, 0.519, 8.2], [8.262, 2.181, 14.158], [10.311, 8.581, 6.608], [8.949, 4.845, 6.359], [3.718, 6.763, 9.066], [3.276, 9.34, 9.519], [2.027, 8.224, 16.751], [8.496, 4.641, 9.234], [4.159, 0.174, 9.568], [1.906, 10.106, 7.062], [2.13, 1.106, 6.485], [9.274, 1.414, 11.56], [5.07, 1.144, 6.7], [5.334, 5.141, 7.718], [4.032, 0.025, 14.071], [8.099, 1.969, 12.526], [5.11, 9.418, 13.549], [7.746, 5.975, 9.734], [7.746, 10.481, 6.087], [3.649, 1.097, 5.902], [9.071, 6.394, 5.854], [4.587, 4.943, 10.61], [5.034, 0.237, 10.92], [9.815, 1.931, 7.587], [0.899, 1.515, 5.487], [7.432, 3.471, 14.652], [9.45, 4.824, 7.916], [9.256, 0.728, 8.526], [8.181, 7.773, 8.014], [7.981, 8.925, 5.648], [3.647, 5.794, 12.876], [0.068, 2.391, 11.927], [8.751, 1.072, 5.37], [8.525, 10.283, 15.915], [2.414, 4.683, 14.957], [10.24, 8.073, 12.945], [1.751, 1.124, 19.963], [7.024, 9.087, 23.201], [8.915, 7.169, 14.363], [8.774, 6.503, 22.102], [5.271, 1.251, 22.099], [3.522, 4.817, 19.425], [5.271, 6.5, 22.103], [3.276, 7.215, 14.75], [6.93, 4.664, 19.428], [4.866, 9.124, 19.14], [8.885, 2.249, 18.189], [10.084, 10.174, 15.559], [1.77, 10.382, 23.57], [1.719, 3.696, 19.669], [0.026, 5.094, 21.622], [1.689, 6.18, 20.051], [0.023, 9.09, 23.202], [1.771, 6.501, 22.106], [0.019, 10.344, 21.617], [0.117, 1.04, 17.983], [3.192, 3.797, 17.672], [3.52, 10.339, 21.615], [0.022, 3.837, 23.203], [7.023, 2.364, 21.811], [1.77, 2.688, 23.627], [5.232, 3.774, 19.505], [8.76, 7.133, 17.962], [9.823, 2.47, 14.592], [8.757, 3.581, 19.738], [8.773, 7.938, 23.629], [0.183, 6.097, 17.946], [5.271, 10.38, 23.572], [5.339, 7.433, 18.297], [0.023, 7.62, 21.811], [1.703, 2.298, 15.888], [8.824, 0.872, 19.878], [8.77, 10.38, 23.576], [3.57, 0.081, 19.486], [8.773, 1.252, 22.101], [3.522, 9.087, 23.2], [0.169, 10.27, 19.503], [1.772, 7.941, 23.63], [5.255, 1.052, 20.009], [4.876, 8.272, 16.381], [7.024, 10.337, 21.616], [3.521, 7.613, 21.814], [1.942, 9.155, 19.529], [5.401, 6.268, 19.97], [8.016, 8.7, 15.752], [6.967, 4.972, 15.834], [0.022, 2.372, 21.808], [1.773, 2.326, 18.094], [8.724, 6.17, 19.738], [7.023, 7.614, 21.812], [8.769, 5.13, 23.573], [1.589, 7.487, 18.494], [10.092, 8.569, 18.538], [7.024, 6.519, 14.443], [5.272, 2.688, 23.626], [3.518, 5.087, 21.62], [0.017, 4.781, 19.515], [3.476, 6.52, 18.222], [7.02, 5.088, 21.618], [3.521, 2.364, 21.812], [5.27, 5.129, 23.576], [3.521, 3.836, 23.203], [8.774, 2.688, 23.629], [1.769, 1.253, 22.098], [10.286, 5.763, 13.919], [5.272, 7.939, 23.626], [7.022, 3.836, 23.201], [1.772, 5.131, 23.582], [2.827, 0.496, 13.064], [1.06, 6.645, 12.431], [6.884, 10.263, 19.359], [8.86, 5.987, 16.14], [3.845, 1.532, 11.805], [3.31, 1.07, 17.795], [6.728, 5.954, 17.694], [6.224, 8.378, 14.793], [7.8, 0.756, 14.804], [0.307, 4.323, 15.523], [4.722, 1.329, 14.682], [10.419, 3.535, 17.696], [6.009, 9.202, 11.755], [9.073, 8.22, 10.516], [7.248, 8.312, 18.523], [7.433, 3.533, 17.479], [3.798, 2.944, 15.754], [0.98, 0.817, 14.489]]}, "structure_after_r2SCAN": {"cell_angstrom": [10.5, 10.5, 29.0], "elements": "Si O Si Si Si O O O O Si O O Si O O O O O Si O O Si O O Si Si O Si O Si O O O O Si O O Si O Si O O O Si Si O Si Si Si O Si O O O Si O O O O O O O O Si O O O O O Si O O O Hf Hf Hf Hf Hf Hf O Hf O Hf O O O O O Hf Hf O O O O Hf O O O Hf O O O O O Hf O O O O Hf Hf Hf Hf O O O O O O O O Hf O Hf O O O Hf O O O O Hf O O O O Hf O Hf O O Hf O O Mg Y O Mg O O Mg O Y O O Mg O O O Y Y", "tags": "111101100011101111100011001001100010010001111001001111000110010000110111121221211111212122211222211112121211212212112211112112211122112222221222111111111111111111", "positions_angstrom": [[3.27, 8.338, 15.721], [0.961, 2.9, 9.745], [3.279, 5.607, 14.503], [2.609, 7.847, 9.583], [8.864, 7.868, 6.529], [3.702, 3.318, 12.609], [2.007, 7.473, 10.987], [5.533, 2.681, 6.866], [7.373, 4.471, 6.226], [2.384, 2.802, 9.082], [7.886, 0.082, 16.952], [9.463, 4.235, 10.52], [3.404, 4.67, 11.817], [10.433, 10.126, 8.757], [9.614, 10.382, 12.079], [8.84, 1.313, 9.981], [6.346, 8.172, 9.964], [3.272, 1.668, 9.91], [7.733, 7.584, 9.548], [9.747, 3.645, 5.578], [7.304, 3.575, 8.671], [9.928, 2.061, 5.958], [2.828, 9.586, 14.805], [7.64, 8.488, 12.695], [4.35, 5.27, 8.986], [6.373, 3.944, 7.377], [4.663, 4.949, 15.112], [0.784, 9.171, 7.745], [3.167, 4.187, 8.867], [9.066, 8.811, 11.949], [1.626, 4.607, 11.528], [6.188, 0.344, 5.848], [8.029, 0.079, 7.693], [1.421, 7.861, 8.431], [0.382, 3.626, 11.03], [2.064, 2.247, 7.619], [4.922, 0.519, 8.2], [7.804, 1.86, 14.04], [10.311, 8.581, 6.608], [8.949, 4.845, 6.359], [3.718, 6.763, 9.066], [3.289, 9.368, 9.534], [2.5, 8.605, 17.066], [8.506, 4.622, 9.232], [4.153, 0.228, 9.587], [1.906, 10.106, 7.062], [2.13, 1.106, 6.485], [9.16, 1.37, 11.55], [5.07, 1.144, 6.7], [5.334, 5.141, 7.718], [3.746, -0.375, 13.535], [7.88, 1.836, 12.384], [4.807, 8.951, 13.158], [7.783, 5.953, 9.768], [7.746, 10.481, 6.087], [3.649, 1.097, 5.902], [9.071, 6.394, 5.854], [4.535, 4.944, 10.65], [5.083, 0.272, 10.898], [9.815, 1.931, 7.587], [0.899, 1.515, 5.487], [6.664, 2.947, 14.426], [9.45, 4.824, 7.916], [9.256, 0.728, 8.526], [8.181, 7.773, 8.014], [7.981, 8.925, 5.648], [3.386, 5.91, 12.887], [-0.047, 2.341, 11.996], [8.751, 1.072, 5.37], [8.398, 9.903, 15.547], [2.183, 4.462, 14.713], [10.112, 7.929, 12.808], [1.603, 0.706, 19.464], [6.851, 8.69, 22.726], [8.739, 6.789, 14.0], [8.601, 6.106, 21.627], [5.098, 0.854, 21.624], [3.423, 4.406, 18.927], [5.098, 6.104, 21.628], [2.638, 7.006, 15.028], [6.813, 4.283, 18.987], [4.767, 8.631, 18.898], [8.772, 1.9, 17.733], [9.941, 9.918, 15.137], [1.597, 9.985, 23.095], [1.629, 3.325, 19.184], [-0.146, 4.698, 21.147], [1.511, 5.82, 19.568], [-0.15, 8.693, 22.726], [1.598, 6.104, 21.631], [-0.154, 9.947, 21.142], [-0.01, 0.703, 17.526], [3.128, 3.398, 17.155], [3.347, 9.942, 21.14], [-0.15, 3.441, 22.728], [6.85, 1.968, 21.336], [1.597, 2.291, 23.152], [5.129, 3.371, 19.034], [8.618, 6.821, 17.503], [9.266, 2.289, 14.637], [8.643, 3.204, 19.298], [8.601, 7.542, 23.154], [0.11, 5.776, 17.395], [5.098, 9.983, 23.097], [5.195, 7.053, 17.89], [-0.15, 7.223, 21.336], [1.553, 1.987, 15.37], [8.669, 0.503, 19.42], [8.597, 9.984, 23.101], [3.339, -0.472, 18.966], [8.6, 0.855, 21.626], [3.35, 8.691, 22.725], [-0.012, 9.909, 19.053], [1.599, 7.544, 23.155], [4.989, 0.604, 19.529], [4.87, 8.04, 15.915], [6.851, 9.941, 21.141], [3.348, 7.217, 21.339], [1.628, 8.66, 19.408], [5.235, 5.85, 19.497], [7.996, 8.273, 15.434], [6.734, 4.662, 15.461], [-0.151, 1.975, 21.333], [1.709, 1.936, 17.613], [8.634, 5.808, 19.258], [6.85, 7.217, 21.337], [8.596, 4.733, 23.098], [1.479, 7.165, 18.098], [9.998, 8.236, 17.968], [6.867, 6.156, 13.992], [5.099, 2.291, 23.15], [3.346, 4.69, 21.145], [-0.093, 4.425, 19.032], [3.324, 6.143, 17.75], [6.847, 4.691, 21.142], [3.348, 1.968, 21.337], [5.097, 4.732, 23.1], [3.348, 3.439, 22.728], [8.601, 2.292, 23.154], [1.596, 0.856, 21.623], [10.187, 5.475, 13.515], [5.1, 7.542, 23.151], [6.85, 3.439, 22.726], [1.599, 4.734, 23.107], [2.576, 0.167, 12.532], [1.044, 6.57, 12.342], [6.686, 9.917, 18.923], [8.679, 5.573, 15.696], [3.991, 1.573, 11.95], [3.221, 0.704, 17.36], [6.6, 5.618, 17.276], [6.156, 8.101, 14.334], [7.512, 0.3, 14.466], [0.1, 4.068, 15.26], [4.502, 1.029, 13.869], [10.312, 3.198, 17.306], [5.908, 9.103, 11.526], [8.948, 8.316, 10.424], [7.114, 7.952, 18.116], [7.331, 3.227, 17.062], [3.651, 2.709, 15.094], [0.761, 0.557, 13.993]]}, "run_times": ["melt and quench of 2 cells with the learned potential PET-MAD, 64 runs (162 atoms): 3,751 to 5,517 s each on 4 vCPUs (AMD EPYC).", "r²SCAN relaxation, 128 runs (162 atoms): 134 to 1,151 s each on 16 vCPUs (AMD EPYC, Intel Xeon).", "HSE06 single point, 4 runs (162 atoms): 426 to 586 s each on 16 vCPUs (AMD EPYC)."]}